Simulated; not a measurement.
{"formula": "BaSr4S5", "space_group": "Immm", "property": "Seebeck coefficient against doping and temperature", "of": {"carriers": "holes"}, "method": {"name": "Boltzmann equation at a constant relaxation time, on HSE06's bands with spin–orbit coupling, as our own script fitted them to its levels and r²SCAN's", "program": "The DFT code and BoltzTraP2 26.3.1", "known_error": "In our only tests with gaps over 1 eV in r²SCAN, on three oxides and TiCoSb, whose gaps reach 2.2 eV, it fell short of all 14 measured coefficients, typically by a third. Our checks add no k-points between the lines that a note describes, so a value can occasionally be off by several times what they show, above all where many bands cross near an edge, as in a supercell."}, "notes": ["Each mass is that of one parabolic band with as many holes and the same conductivity or Seebeck coefficient.", "The values without an axis are for grains of all orientations side by side.", "While one sign of carrier conducts, the coefficient depends on how the relaxation time changes with energy, and not on its length. The second set of values has scattering in proportion to the density of states, which in doped crystals missed measurements by more, nearly always falling short, and sometimes had the wrong sign.", "Doping only moves the Fermi level in the static crystal's bands, which is crude at 10²¹ per cm³. Phonon drag and polarons are left out, and whether the crystal can be so doped or so heated isn't calculated.", "The remaining notes are on the crystal's structure and ground state.", "The gap in r²SCAN+rVV10 is typically 20 to 30% too narrow, by our tests."], "structure": {"cell": {"a": 4.301, "b": 6.108, "c": 21.57}, "sites": [["Ba", "2a", 0, 0, 0], ["Sr", "4i", 0, 0, 0.2023], ["Sr", "4i", 0, 0, 0.3983], ["S", "2d", 0.5, 0, 0.5], ["S", "4j", 0.5, 0, 0.106], ["S", "4j", 0.5, 0, 0.3007]], "relaxed_in": "r²SCAN+rVV10", "starting_structure": "a calculated one from the Alexandria database"}, "values": {"net_doping_per_cm3": [1e+18, 1e+19, 1e+20, 1e+21], "seebeck_coefficient_microvolt_per_K": {"300 K": [545, 350, 175, 86], "600 K": [678, 480, 291, 137], "900 K": [747, 549, 354, 175]}, "seebeck_coefficient_with_scattering_by_density_of_states_microvolt_per_K": {"300 K": [465, 272, 105, 30], "600 K": [578, 381, 194, 66], "900 K": [650, 452, 259, 99]}, "seebeck_coefficient_by_axis_microvolt_per_K": {"a": {"300 K": [548, 352, 173, 70], "600 K": [667, 469, 278, 127], "900 K": [738, 540, 345, 171]}, "b": {"300 K": [543, 349, 179, 104], "600 K": [695, 498, 309, 149], "900 K": [761, 563, 368, 183]}, "c": {"300 K": [547, 350, 170, 67], "600 K": [660, 462, 271, 119], "900 K": [727, 529, 334, 159]}}, "conductivity_over_relaxation_time_1e18_per_ohm_m_s": {"300 K": [0.03, 0.3, 2.8, 24], "600 K": [0.026, 0.26, 2.5, 23], "900 K": [0.023, 0.23, 2.2, 20]}, "conductivity_over_relaxation_time_by_axis_1e18_per_ohm_m_s": {"a": {"300 K": [0.026, 0.26, 2.5, 19], "600 K": [0.022, 0.21, 2.1, 17], "900 K": [0.018, 0.18, 1.8, 15]}, "b": {"300 K": [0.039, 0.38, 3.6, 37], "600 K": [0.036, 0.36, 3.5, 36], "900 K": [0.034, 0.34, 3.4, 33]}, "c": {"300 K": [0.026, 0.26, 2.5, 17], "600 K": [0.021, 0.21, 2.0, 16], "900 K": [0.017, 0.17, 1.6, 14]}}, "fermi_level_below_the_valence_band_top_eV": {"300 K": [-0.09, -0.03, 0.04, 0.18], "600 K": [-0.26, -0.14, -0.01, 0.16], "900 K": [-0.45, -0.28, -0.09, 0.12]}, "conductivity_mass_in_electron_masses": {"300 K": [0.93, 0.94, 0.99, 1.2], "600 K": [1.1, 1.1, 1.1, 1.2], "900 K": [1.2, 1.2, 1.3, 1.4]}, "seebeck_mass_in_electron_masses": {"300 K": [1.5, 1.5, 1.7, 3.0], "600 K": [2.1, 2.1, 2.2, 2.7], "900 K": [2.4, 2.4, 2.4, 2.6]}, "highest_power_factor_over_relaxation_time_1e10_W_per_m_K2_s": {"300 K": 18, "600 K": 43, "900 K": 62}, "doping_at_that_power_factor_per_cm3": {"300 K": 1e+21, "600 K": 1e+21, "900 K": 1e+21}, "seebeck_coefficient_at_that_power_factor_microvolt_per_K": {"300 K": 86, "600 K": 137, "900 K": 175}, "with_a_coefficient_of_at_least_100_microvolt_per_K": {"highest_power_factor_over_relaxation_time_1e10_W_per_m_K2_s": {"300 K": 15}, "doping_at_that_power_factor_per_cm3": {"300 K": 6e+20}, "seebeck_coefficient_at_that_power_factor_microvolt_per_K": {"300 K": 100}}, "gap_of_these_bands_eV": 3.29}, "ground_state": {"method": "r²SCAN+rVV10", "program": "dft", "energy_above_hull_meV_per_atom": 14, "magnetic_order": "none"}, "notes_on_the_results": {"notes": ["The bands are r²SCAN's, corrected by a fit to HSE06's own levels at 53 k-points. Near the edges the fit misses a point that is left out of it by about 2 meV, on average.", "The bands have a gap of 3.29 eV, against a gap of 2.74 eV in r²SCAN with spin–orbit coupling.", "Within 0.3 eV of their top, the valence bands have maxima at Γ (one valley, shared by 2 bands), at Γ (one valley, 0.14 eV lower), at the zone-boundary point k = (0.5, 0, 0.5) (one valley, 0.18 eV lower), at the zone-boundary point k = (0, 0, 1) (one valley, 0.22 eV lower) and further off at other points. Here k is in the reciprocal axes of the conventional cell. Valleys with a barrier of under 15 meV between them count as one. Where two bands cross, the interpolation can make the crossing look like a valley.", "The sums count the calculated bands' states within 1.2 eV of the band edges, with BoltzTraP2's limit on the Fermi function's argument (fd._FD_XMAX) set to 60. For the second set, our script finds the mean squared velocity at each energy in bins of 0.005 meV, on up to eight randomly shifted k-meshes.", "BoltzTraP2 interpolated the bands from 384 k-points that symmetry leaves distinct, and misses further points near the edges by about 1 meV. The crystal's lattice planes lie up to 10.8 Å apart, so each k-point near a band edge was put on a line of 16 across the zone, at right angles to those planes. As a check, the sums were repeated with lines of half as many, and with a Fourier series that is smoother from one line to the next, each time with other random shifts. That changes the given tables of Seebeck coefficients and conductivities by 5% or less, with a coefficient's size taken as at least 86 μV/K and at most 500.", "The highest power factor is sought among the dopings of 10¹⁷ to 10²¹ per cm³ that give the coefficient the carriers' own sign, and leave the Fermi level within 0.5 eV of the gap. At 300, 600 and 900 K it is still rising at one of those limits. At 300 K its coefficient is under 100 μV/K in size, so the carriers' own conduction of heat would leave a poor thermoelectric."]}, "run_times": {"this_property": ["r²SCAN single point, 2 runs (10 atoms): 11 s (36 k-points) and 14 s (200 k-points) on 4 vCPUs (AMD EPYC).", "r²SCAN single point with band energies, 2 runs (10 atoms, 36 k-points): 10 s (bands at 13 k-points) and 21 s (bands at 60 k-points) on 4 vCPUs (AMD EPYC).", "r²SCAN+SOC single point with band energies, 4 runs (10 atoms, 36 k-points): from 7 s (bands at 6 k-points) to 19 s (bands at 114 k-points) on 16 vCPUs (AMD EPYC), summing to 56 s.", "Gaussian-process model of a hybrid's correction to the bands, 3 runs: 1 to 3 s each on 4 vCPUs, summing to 6 s.", "HSE06+SOC single point with band energies, 2 runs (10 atoms, 15 k-points, light settings): 71 s (bands at 20 k-points) and 2.7 min (bands at 27 k-points) on 16 vCPUs.", "r²SCAN+SOC single point with band energies, 2 runs (10 atoms, 36 k-points, bands at 119 k-points): 58 s each on 16 vCPUs (Intel Xeon).", "BoltzTraP2, band interpolation and Boltzmann transport, 3 runs (10 atoms, 15 bands): from 18 s to 25 s (both of those: 384 irreducible k-points) on 4 vCPUs (AMD EPYC), summing to 61 s.", "BoltzTraP2, band interpolation and search for valleys (10 atoms, 15 bands, 152 irreducible k-points): 5 s on 4 vCPUs (AMD EPYC).", "Together these used 1.9 vCPU-hours."]}}